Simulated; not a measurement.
{"formula": "HfSnTe4", "space_group": "Cmc2_1", "property": "band gap", "method": {"name": "HSE06, without phonons or spin–orbit coupling, but for the values that name the coupling", "program": "dft", "known_error": "In our tests on 27 semiconductors to which it gave under 1 eV, HSE06 missed the measured gap by 0.2 eV on average."}, "notes": ["The change that spin–orbit coupling makes to the gap is from HSE06 made self-consistent with it.", "In our tests on 16 gaps under 4 eV, HSE06 with the coupling was 0.2 eV narrower than measured on average, and it can be 1 eV narrower in an ionic crystal.", "Coordinates of k are in the reciprocal axes of the conventional cell.", "The remaining notes are on the crystal's structure and ground state.", "The ground state's two gaps alone don't show whether spin–orbit coupling has inverted the bands."], "values": {"band_gap_eV": 0.62, "gap_type": "indirect", "valence_top_at": "zone-boundary point k = (0, 1, 0)", "conduction_bottom_at": "zone-boundary point k = (0, 0, 0.5)", "least_direct_gap_eV": 0.68, "least_direct_gap_at": "zone-boundary point k = (0, 1, 0)", "band_gap_with_spin_orbit_eV": 0.5, "least_direct_gap_with_spin_orbit_eV": 0.57}, "structure": {"cell": {"a": 4.059, "b": 16.396, "c": 11.436}, "sites": [["Hf", "4a", 0, 0.1497, 0], ["Sn", "4a", 0, 0.2758, 0.1882], ["Te", "4a", 0, 0.1096, 0.7384], ["Te", "4a", 0, 0.2274, 0.4307], ["Te", "4a", 0, 0.3991, 0.6821], ["Te", "4a", 0, 0.4816, 0.4741]], "relaxed_in": "r²SCAN+rVV10", "starting_structure": "a calculated one from the Alexandria database"}, "ground_state": {"method": "r²SCAN+rVV10", "program": "dft", "energy_above_hull_meV_per_atom": 22, "band_gap_eV": 0.35, "band_gap_with_spin_orbit_eV": 0.25, "magnetic_order": "none"}, "run_times": {"this_property": ["HSE06 single point with band energies (12 atoms, 60 k-points, bands at 5 k-points): 36 s on 32 vCPUs (AMD EPYC).", "HSE06 single point with band energies, 2 runs (12 atoms): 26 s (10 k-points, bands at 6 k-points) and 41 s (24 k-points, bands at 5 k-points) on 16 vCPUs.", "HSE06+SOC single point with band energies, 3 runs (12 atoms, 24 k-points): from 3.1 min (bands at 3 k-points) to 6.3 min (bands at 11 k-points) on 32 vCPUs (AMD EPYC), summing to 15 min.", "Together these used 8.5 vCPU-hours."]}}